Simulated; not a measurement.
{"formula": "Cs2NaBiCl6", "space_group": "Fm-3m", "property": "relaxed structure and ground state", "method": {"name": "LAK", "program": "VASP 6.6.1", "in_general": "The crystal is relaxed with density functional theory in VASP, a plane-wave PAW code, using LAK, a meta-GGA functional, with spin. DFT starts from a learned potential's guess (PET-MAD or PET-OMat) where that lies near the starting structure, and from the starting structure too where the guess goes far. A few collinear magnetic orders are tried wherever a moment survives, and the relaxation keeps the starting symmetry unless such an order lowers it. All this is at 0 K, for perfectly ordered crystals, without zero-point energy, spin–orbit coupling, a Hubbard U or long-range dispersion forces. VASP gives the energies, forces and stresses, and our own optimiser moves the atoms and the cell, with the stress corrected for the finite cutoff.", "caveats": ["Spin–orbit coupling, which is left out, may narrow this gap. In our tests on 266 insulators with bismuth, pooled over methods from PBE and r²SCAN to hybrids and G₀W₀, it took 0.45 eV off the gap in the median, and up to 1.7."]}, "structure": {"cell": {"a": 10.827}, "sites": [["Cs", "8c", 0.25, 0.25, 0.25], ["Na", "4a", 0, 0, 0], ["Bi", "4b", 0.5, 0.5, 0.5], ["Cl", "24e", 0.2485, 0, 0]], "relaxed_in": "LAK", "starting_structure": "a measured one from the Crystallography Open Database", "before_relaxation": {"space_group": "Fm-3m", "cell": {"a": 10.843}, "sites": [["Cs", "8c", 0.25, 0.25, 0.25], ["Na", "4a", 0, 0, 0], ["Bi", "4b", 0.5, 0.5, 0.5], ["Cl", "24e", 0.2523, 0, 0]]}}, "values": {"volume_Å3_per_atom": 31.73, "density_g_per_cm3": 3.72, "formation_energy_eV_per_atom": -1.956, "band_gap_eV": 4.43, "least_direct_gap_eV": 4.58, "magnetic_order": "none"}, "measured": ["Measured at 298 K: a = 10.843 Å (Majher et al., Chemistry of Materials, 2019; COD 4002957). The relaxed volume is 0.4% smaller. In the measured cell, the relaxed fractional coordinates put every atom within 0.05 Å of its measured place."], "notes_on_the_results": {"notes": ["Relaxed Cs₂NaBiCl₆: space group Fm-3m, 10 atoms in the primitive cell, 31.73 Å³ per atom, 3.72 g/cm³", "Neighbours: Cs has 12 Cl at 3.83 Å [CsCl₁₂ cuboctahedron]. Na has 6 Cl at 2.69 Å [NaCl₆ octahedron]. Bi has 6 Cl at 2.72 Å [BiCl₆ octahedron]. Cl has 1 Na at 2.69 Å, 1 Bi at 2.72 Å and 4 Cs at 3.83 Å.", "Formation energy: −1.956 eV per atom, from bcc Cs (space group Im-3m), bcc Na (space group Im-3m), rhombohedral Bi (space group R-3m) and Cl₂ molecules.", "Magnetism: no moments survive from a start with parallel spins.", "Band gap (LAK): 4.43 eV, indirect, from W to L. The least direct gap is 4.58 eV, at L. Spin–orbit coupling, which is left out, may narrow this gap. In our tests on 266 insulators with bismuth, pooled over methods from PBE and r²SCAN to hybrids and G₀W₀, it took 0.45 eV off the gap in the median, and up to 1.7."]}, "run_times": {"this_calculation": ["VASP, LAK single point, 2 runs (10 atoms): 2.8 min (16 k-points, spin-polarised, light settings) and 5.1 min (4×4×4 k-mesh) on 4 vCPUs.", "The learned potential PET-OMat, finite-difference Hessian to precondition DFT's relaxation (10 atoms): 6 s on 4 vCPUs (Intel Xeon).", "VASP, LAK relaxation (10 atoms, 16 k-points, 3 steps): 4.2 min on 16 vCPUs (AMD EPYC).", "VASP, LAK single point with band energies (10 atoms, 3×3×3 k-mesh, bands at 33 k-points): 3.4 min on 16 vCPUs (Intel Xeon).", "Together these used 2.5 vCPU-hours."]}}